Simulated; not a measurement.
{"formula": "Sc6Mg5Zn", "space_group": "Cmmm", "property": "magnetic moments under pressure", "method": {"name": "r²SCAN, from cells of slightly less and more volume with the shape and atoms relaxed, at 0 K", "program": "dft", "known_error": "In our tests of r²SCAN on three strongly magnetic metals, the net moment's fall with pressure was within 12% of the measured one in two of them, but three times too small in YFe₂, and in 29 crystals whose d ln m/d ln V was 1 or more, another meta-GGA found no magnetic order in half, and typically differed by a factor of two in the rest."}, "caution": "The crystal's structure or ground state is in some doubt; see the notes after the results.", "structure": {"cell": {"a": 5.009, "b": 15.054, "c": 7.132}, "sites": [["Sc", "4k", 0, 0, 0.2646], ["Sc", "8n", 0, 0.3405, 0.2588], ["Mg", "2b", 0.5, 0, 0], ["Mg", "4i", 0, 0.1691, 0], ["Mg", "4j", 0, 0.1731, 0.5], ["Zn", "2c", 0.5, 0, 0.5]], "relaxed_in": "r²SCAN", "starting_structure": "a calculated one from the Alexandria database"}, "values": {"log_moment_slope_with_log_volume": 0.88, "hydrostatic_bulk_modulus_GPa": 54.7}, "ground_state": {"method": "r²SCAN", "program": "dft", "energy_above_hull_meV_per_atom": 18, "magnetic_order": "ferromagnetic", "kind_of_order_is_decided_in_this_method": false}, "notes_on_the_results": {"notes": ["With 2% less and more volume (steps of 0.02 in ln V), and the shape and atoms relaxed, in the same magnetic order, the pressure changes by +1.14 and −1.05 GPa, which is a bulk modulus of 54.7 GPa. Each 1% of volume changes a by 0.31%, b by 0.32% and c by 0.37%.", "The integral of the spin density's size, which is 0.10 μB per atom, changes by −1.84% when squeezed and by +1.69% when stretched, so d ln m/d ln V is 0.88. The net moment changes by −0.021 and +0.020 μB per formula unit.", "The remaining notes are on the crystal's structure and ground state.", "The magnetic order is undecided, since the lowest states are too close to rank with confidence. DFT often gives a metal weak moments that the real one lacks, so this one's may not be real."]}, "run_times": {"this_property": ["r²SCAN relaxation in a fixed cell, 8 runs (12 atoms, 320 k-points, spin-polarised): from 19 s (2 steps) to 2.0 min (3 steps) on 16 vCPUs, summing to 6.6 min."]}}